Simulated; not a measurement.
{"formula": "RbTlFe2I8", "space_group": "C2/m", "property": "magnetic ground state among collinear orders", "method": {"name": "r²SCAN+U+rVV10 (U = 2.5 eV on Fe)", "program": "dft", "known_error": "On oxides and halides with a U in our tests, it told rightly whether a magnet has a net moment or is an antiferromagnet in 158 of 184, missed measured ordered moments by 0.3 μB on average, and gave an order to 10 of 11 that really have none. Its competing phases and elements may have used any of our builds. Put on one zero, their energies agreed within 0.13 meV per atom in nine of ten, but about one magnetic run in fifty ended in another state."}, "notes": ["The moments are spins alone, and a site's is that within a sphere whose radius is about 0.4 of its atom's shortest bond.", "A label such as I2 counts that element's sites, in the structure's order.", "The values with spin–orbit coupling rest on a further run, with no atom moved and the spins started along c. All the others leave it out.", "In our tests on five chlorides and bromides, the gap in r²SCAN with a U was up to 1.5 eV too narrow.", "With spin–orbit coupling a gap in r²SCAN+U+rVV10 is usually too narrow, so it needn't be nearer the real one than the gap without."], "caution": "Some of these results are doubtful; see the notes after them.", "structure": {"cell": {"a": 12.762, "b": 9.572, "c": 8.904, "beta": 108.26}, "sites": [["Rb", "2a", 0, 0, 0], ["Tl", "2c", 0, 0, 0.5], ["Fe", "4i", 0.3693, 0, 0.1964], ["I", "4i", 0.2458, 0, 0.3748], ["I", "4i", 0.2618, 0, 0.9028], ["I", "8j", 0.0023, 0.2909, 0.2631]], "relaxed_in": "r²SCAN+U+rVV10 (U = 2.5 eV on Fe)", "starting_structure": "a calculated one from the Alexandria database"}, "values": {"magnetic_order": "antiferromagnetic", "kind_of_order_is_decided_in_this_method": true, "net_moment_μB_per_formula_unit": 0.0, "site_moments_μB": {"Fe": [3.82, -3.82], "I2": [0.12, -0.12], "I3": [0.11, -0.11], "I1": [0.1, -0.1]}, "with_spin_orbit": {"sizes_of_spin_moments_μB": {"Fe": 3.8}}, "without_it_on_the_same_k_points": {"sizes_of_spin_moments_μB": {"Fe": 3.82}}, "list_of_orders": [{"order": "the ground state's order (spins opposed in all of the Fe–Fe pairs at 5.39 Å, none at 5.54 Å and all at 6.14 Å)", "energy_meV_per_magnetic_atom": -22}, {"order": "spins opposed in all of the Fe–Fe pairs at 5.39 Å, all at 5.54 Å and none at 6.14 Å", "energy_meV_per_magnetic_atom": -21}, {"order": "spins opposed in none of the Fe–Fe pairs at 5.39 Å, all at 5.54 Å and none at 6.14 Å", "energy_meV_per_magnetic_atom": -18.3}, {"order": "spins opposed in none of the Fe–Fe pairs at 5.39 Å, none at 5.54 Å and all at 6.14 Å", "energy_meV_per_magnetic_atom": -15.8}, {"order": "parallel spins", "energy_meV_per_magnetic_atom": 0}]}, "ground_state": {"method": "r²SCAN+U+rVV10", "program": "dft", "energy_above_hull_meV_per_atom": 101}, "notes_on_the_results": {"notes": ["By their coarse meshes of k-points, the list's energies can be several meV off.", "The crystal's relaxation began in space group P-3m1 with 12 atoms in the primitive cell, and didn't keep that symmetry.", "Spins are opposed in all of the Fe–Fe pairs at 5.39 Å and in none at 5.54 Å.", "This is the lowest state found from 25 collinear starts. The list's distances and energies, per Fe, are from rougher runs with fewer k-points, on one structure close to the final one. With the two compared states relaxed and with the full k-points, this state lies 21 meV per Fe below parallel spins. The list leaves out further states.", "Parallel spins end 179 meV per Fe lower from a later start than from their first one, which may come from another structure, other moments or another filling of the orbitals.", "The ground state's band edges weren't searched for again with spin–orbit coupling, so its gap with that may be too wide."]}}